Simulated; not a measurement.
{"formula": "BiMnInO6", "space_group": "P-31c", "property": "effective masses", "method": {"name": "r²SCAN+U without spin–orbit coupling or phonons, as the bare bands' conductivity masses, averaged over each edge's carriers at 300 K", "program": "The DFT code and BoltzTraP2 26.3.1"}, "notes": ["A carrier's mass is the harmonic mean over directions.", "The distance to the next band is the least at one k-point, among the states within 0.1 eV of the edge.", "The masses are averaged over magnetic domains.", "Spin–orbit coupling on its heavy atoms can change the masses markedly.", "The moments are held in their order, which a real crystal may have lost at 300 K. Another order, even of nearly the same energy, can halve or double a heavy mass.", "These masses can depend strongly on the U, and with the same U two codes differed by a quarter in one of our tests. Real carriers in such a crystal may hop as small polarons, which are left out.", "The remaining notes are on the crystal's structure and ground state.", "In our tests on oxides, the gap in r²SCAN with a U missed measured ones by 0.5 eV on average, and was about as often too wide as too narrow.", "r²SCAN+U can choose the wrong magnetic order, or give one to a crystal that really has none."], "caution": "Some of these results are doubtful; see the notes after them.", "values": {"electron_mass_mₑ": 0.39, "electron_masses_by_direction_mₑ": {"in the ab plane": 0.35, "along c": 0.52}, "electron_density_of_states_mass_mₑ": 0.38, "effective_density_of_conduction_states_at_300_K_per_cm3": 5.9e+18, "distance_to_the_next_conduction_band_of_its_spin_eV": 0.63, "hole_mass_mₑ": 7.2, "hole_masses_by_direction_mₑ": {"in the ab plane": 11, "along c": 4.3}, "hole_density_of_states_mass_mₑ": 8.7, "effective_density_of_valence_states_at_300_K_per_cm3": 6.5e+20, "distance_to_the_next_valence_band_of_its_spin_eV": 0.0}, "structure": {"cell": {"a": 5.2, "c": 9.119}, "sites": [["Bi", "2c", "1/3", "2/3", 0.25], ["Mn", "2d", "2/3", "1/3", 0.25], ["In", "2b", 0, 0, 0], ["O", "12i", 0.0286, 0.3667, 0.6323]], "relaxed_in": "r²SCAN+U (U = 1.7 eV on Mn)", "starting_structure": "a calculated one from the Alexandria database"}, "ground_state": {"method": "r²SCAN+U", "program": "dft", "energy_above_hull_meV_per_atom": 58, "magnetic_order": "antiferromagnetic"}, "notes_on_the_results": {"notes": ["The magnetic cell is twice as large as the crystal's primitive cell. That folds the bands, so the next band can be the same one, brought from another wavevector."], "on_the_method": {"known_error": "We have no test on magnets or on bands as narrow as its holes', whose masses depend strongly on the functional and the U, and whose real carriers often hop as small polarons."}}, "run_times": {"this_property": ["r²SCAN+U single point with band energies, 6 runs (36 atoms, 96 k-points, spin-polarised): from 54 s (bands at 46 k-points) to 3.2 min (bands at 256 k-points) on 16 vCPUs (AMD EPYC), summing to 13 min.", "BoltzTraP2, band interpolation and Boltzmann transport (36 atoms, 22 bands, 592 irreducible k-points): 28 s on 4 vCPUs (AMD EPYC).", "Together these used 3.4 vCPU-hours."]}}